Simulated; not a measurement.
{"formula": "YSc2Sn", "space_group": "Cmcm", "property": "Mössbauer parameters", "of": {"nucleus": "119Sn"}, "method": {"name": "r²SCAN", "program": "dft", "known_error": "In our tests its isomer shifts missed 27 measured ones by 0.12 mm/s on average, and its splittings were typically a quarter off, and too large for tin(II)."}, "notes": ["The parameters are for atoms at rest. Velocities are for the γ ray of 23.87 keV. The splitting has the sign of eQVzz, for the excited level's tabulated quadrupole moment Q of −132 mb (Stone, IAEA, INDC(NDS)-0833, 2021).", "The hyperfine field rests on the calculated magnetic order, leaves out its orbital and dipolar parts, and isn't given as a value. At Sb in Pd₂MnSb it was 15% too large (Phys. Rev. C 13, OSTI 7362589).", "The isomer shift is against CaSnO₃ or SnO₂, from the density at the nucleus by a straight line that is fitted to the measured shifts of 27 sites. How well it ranks similar crystals hasn't been tested.", "Spin–orbit coupling is left out, which can move the gradients at and beside Sn. In our tests it moved some heavy elements' by next to nothing, and Bi's in Bi₂Se₃ by over half.", "The gradients are those of the magnetic state, whose order, uneven filling of the orbitals or slight distortion can give a site a gradient or an asymmetry that the structure's symmetry forbids.", "The remaining notes are on the crystal's structure and ground state.", "r²SCAN can give a metal moments that are too large, or that the real one lacks, and can choose the wrong order."], "values": {"sites": {"Sn": {"isomer_shift_mm_per_s": 1.71, "quadrupole_splitting_mm_per_s": -0.07, "Vzz_1e21_V_per_m2": 0.78, "asymmetry": 0.55, "Vzz_axis": "along a", "contact_hyperfine_field_T": null}}}, "structure": {"cell": {"a": 4.401, "b": 21.272, "c": 4.495}, "sites": [["Y", "4c", 0, 0.1898, 0.25], ["Sc", "4c", 0, 0.56, 0.25], ["Sc", "4c", 0, 0.945, 0.25], ["Sn", "4c", 0, 0.3401, 0.25]], "relaxed_in": "r²SCAN", "starting_structure": "a calculated one from the Alexandria database"}, "ground_state": {"method": "r²SCAN", "program": "dft", "energy_above_hull_meV_per_atom": 23, "magnetic_order": "antiferromagnetic"}, "notes_on_the_results": {"notes": ["At Sn the calculation gives a contact hyperfine field of size 2.2 T.", "By Löwdin's projections, Sn's valence shell holds 1.40 s and 3.56 p electrons, of which the p orbital along the axis of Vzz holds 1.16 electrons, and the two across it 1.20 each on average. These counts move charge from anions to cations, so they compare only between sites with like neighbours, and to about 0.03 electron. In our tests an imbalance of under 0.2 electron followed the gradient poorly. In a few test crystals an s electron was worth about +3.6 mm/s of shift, and a p electron −0.4."]}, "run_times": {"this_property": ["r²SCAN single point with electric field gradients, 2 runs (16 atoms, spin-polarised): 70 s (210 k-points) and 2.7 min (480 k-points) on 16 vCPUs (AMD EPYC).", "r²SCAN single point (16 atoms, 216 k-points, spin-polarised): 1.8 min on 16 vCPUs (AMD EPYC).", "Together these used 90 vCPU-minutes."]}}